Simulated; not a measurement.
{"series": "Ions by the loss of vinyl from As(vinyl)ₙ, in the gas", "what_changes": "the number of vinyl ligands, n", "about": "These values are gathered from the members' own records, and the series may have further members that aren't given here. A pair of members is compared in the methods that have both. The methods disagree on it if two put it in opposite orders, each by more than any stated margin, and it's otherwise too close to tell if one is within that margin. Signs are counted likewise. A percentage is null where the mean size is within the margin. Agreement between methods doesn't show that they're right.", "quantities": [{"quantity": "the threshold at 0 K of dissociative attachment, with the electron on what is lost, in eV", "methods_and_checks": ["A threshold is the least energy that an electron has to bring for the parts at rest, with no barrier or resonance calculated, and a negative one means that the step gives out energy. Single points in PySCF, in a triple-zeta basis with diffuse functions (quadruple zeta for CCSD(T)), on ωB97X-D3(BJ) structures, with a shared spin–orbit shift and, unless the value is vertical, zero-point energy. A member may never have been made. Each ion has the lowest form that any start reached. Other isomers weren't searched for, and may lie lower. Thresholds of attachment aren't checked against measurements."], "members": [{"member": "e⁻ + As(vinyl) → As + C2H3⁻", "ωB97M-V": 2.18, "PBE0-D3(BJ)": 2.39, "r²SCAN-D4": 2.4, "B2GP-PLYP-D3(BJ)": 2.23, "CCSD(T)": 2.06}, {"member": "e⁻ + As(vinyl)2 → As(vinyl) + C2H3⁻", "ωB97M-V": 2.38, "PBE0-D3(BJ)": 2.55, "r²SCAN-D4": 2.51, "B2GP-PLYP-D3(BJ)": 2.45, "CCSD(T)": 2.36}, {"member": "e⁻ + As(vinyl)3 → As(vinyl)2 + C2H3⁻", "ωB97M-V": 2.15, "PBE0-D3(BJ)": 2.23, "r²SCAN-D4": 2.06, "B2GP-PLYP-D3(BJ)": 2.3, "CCSD(T)": 2.24}], "agreement": {"margin": 0.05, "all methods": {"on_each_member's_sign": {"agree": 3, "disagree": 0}, "on_each_pair's_order": {"agree": 2, "disagree": 1}}, "PBE0-D3(BJ) against ωB97M-V": {"on_each_member's_sign": {"agree": 3, "disagree": 0}, "on_each_pair's_order": {"agree": 2, "disagree": 0, "too_close_to_tell": 1}, "mean_difference": 0.153, "mean_absolute_difference_as_percent_of_the_mean_size": 6.9, "mean_absolute_difference_in_changes_between_members_as_percent_of_their_mean_size": 56.5}, "r²SCAN-D4 against ωB97M-V": {"on_each_member's_sign": {"agree": 3, "disagree": 0}, "on_each_pair's_order": {"agree": 2, "disagree": 0, "too_close_to_tell": 1}, "mean_difference": 0.0867, "mean_absolute_difference_as_percent_of_the_mean_size": 6.6, "mean_absolute_difference_in_changes_between_members_as_percent_of_their_mean_size": 134.8}, "B2GP-PLYP-D3(BJ) against ωB97M-V": {"on_each_member's_sign": {"agree": 3, "disagree": 0}, "on_each_pair's_order": {"agree": 2, "disagree": 0, "too_close_to_tell": 1}, "mean_difference": 0.09, "mean_absolute_difference_as_percent_of_the_mean_size": 4.0, "mean_absolute_difference_in_changes_between_members_as_percent_of_their_mean_size": 43.5}, "CCSD(T) against ωB97M-V": {"on_each_member's_sign": {"agree": 3, "disagree": 0}, "on_each_pair's_order": {"agree": 2, "disagree": 0, "too_close_to_tell": 1}, "mean_difference": -0.0167, "mean_absolute_difference_as_percent_of_the_mean_size": 3.4, "mean_absolute_difference_in_changes_between_members_as_percent_of_their_mean_size": 91.3}}}, {"quantity": "the threshold at 0 K of dissociative ionisation, in eV", "methods_and_checks": ["A threshold is the least energy that an electron has to bring for the parts at rest, with no barrier or resonance calculated, and a negative one means that the step gives out energy. Single points in PySCF, in a triple-zeta basis with diffuse functions (quadruple zeta for CCSD(T)), on ωB97X-D3(BJ) structures, with a shared spin–orbit shift and, unless the value is vertical, zero-point energy. A member may never have been made. Each ion has the lowest form that any start reached. Other isomers weren't searched for, and may lie lower. The check that follows covers only the members that are marked as within it. On 16 measured thresholds of dissociative ionisation (of halomethanes, three hydrides and three carbonyls), ωB97M-V is off by a mean of 0.25 eV (2.1%), which passes the limit of 3% that was set beforehand, as do its trends."], "members": [{"member": "e⁻ + As(vinyl) → As⁺ + C2H3 + 2 e⁻", "note": "One determinant may give only part of the spin–orbit lowering of the free As⁺, so thresholds that produce it may be too high.", "ωB97M-V": 12.49, "PBE0-D3(BJ)": 12.74, "r²SCAN-D4": 12.83, "B2GP-PLYP-D3(BJ)": 12.51, "CCSD(T)": 12.53}, {"member": "e⁻ + As(vinyl)2 → As(vinyl)⁺ + C2H3 + 2 e⁻", "ωB97M-V": 11.27, "PBE0-D3(BJ)": 11.37, "r²SCAN-D4": 11.36, "B2GP-PLYP-D3(BJ)": 11.23, "CCSD(T)": 11.34}, {"member": "e⁻ + As(vinyl)3 → As(vinyl)2⁺ + C2H3 + 2 e⁻", "ωB97M-V": 10.2, "PBE0-D3(BJ)": 10.15, "r²SCAN-D4": 10.02, "B2GP-PLYP-D3(BJ)": 10.16, "CCSD(T)": 10.33}], "agreement": {"margin": 0.05, "all methods": {"on_each_member's_sign": {"agree": 3, "disagree": 0}, "on_each_pair's_order": {"agree": 3, "disagree": 0}}, "PBE0-D3(BJ) against ωB97M-V": {"on_each_member's_sign": {"agree": 3, "disagree": 0}, "on_each_pair's_order": {"agree": 3, "disagree": 0}, "mean_difference": 0.1, "mean_absolute_difference_as_percent_of_the_mean_size": 1.2, "mean_absolute_difference_in_changes_between_members_as_percent_of_their_mean_size": 13.1}, "r²SCAN-D4 against ωB97M-V": {"on_each_member's_sign": {"agree": 3, "disagree": 0}, "on_each_pair's_order": {"agree": 3, "disagree": 0}, "mean_difference": 0.0833, "mean_absolute_difference_as_percent_of_the_mean_size": 1.8, "mean_absolute_difference_in_changes_between_members_as_percent_of_their_mean_size": 22.7}, "B2GP-PLYP-D3(BJ) against ωB97M-V": {"on_each_member's_sign": {"agree": 3, "disagree": 0}, "on_each_pair's_order": {"agree": 3, "disagree": 0}, "mean_difference": -0.02, "mean_absolute_difference_as_percent_of_the_mean_size": 0.3, "mean_absolute_difference_in_changes_between_members_as_percent_of_their_mean_size": 2.6}, "CCSD(T) against ωB97M-V": {"on_each_member's_sign": {"agree": 3, "disagree": 0}, "on_each_pair's_order": {"agree": 3, "disagree": 0}, "mean_difference": 0.08, "mean_absolute_difference_as_percent_of_the_mean_size": 0.7, "mean_absolute_difference_in_changes_between_members_as_percent_of_their_mean_size": 3.9}}}, {"quantity": "the threshold at 0 K of dissociative attachment, with the electron on what remains, in eV", "methods_and_checks": ["A threshold is the least energy that an electron has to bring for the parts at rest, with no barrier or resonance calculated, and a negative one means that the step gives out energy. Single points in PySCF, in a triple-zeta basis with diffuse functions (quadruple zeta for CCSD(T)), on ωB97X-D3(BJ) structures, with a shared spin–orbit shift and, unless the value is vertical, zero-point energy. A member may never have been made. Each ion has the lowest form that any start reached. Other isomers weren't searched for, and may lie lower. Thresholds of attachment aren't checked against measurements."], "members": [{"member": "e⁻ + As(vinyl) → As⁻ + C2H3", "ωB97M-V": 2.08, "PBE0-D3(BJ)": 2.13, "r²SCAN-D4": 2.01, "B2GP-PLYP-D3(BJ)": 2.12, "CCSD(T)": 2.02}, {"member": "e⁻ + As(vinyl)2 → As(vinyl)⁻ + C2H3", "ωB97M-V": 2.05, "PBE0-D3(BJ)": 2.04, "r²SCAN-D4": 1.89, "B2GP-PLYP-D3(BJ)": 2.03, "CCSD(T)": 1.98}, {"member": "e⁻ + As(vinyl)3 → As(vinyl)2⁻ + C2H3", "ωB97M-V": 1.6, "PBE0-D3(BJ)": 1.47, "r²SCAN-D4": 1.21, "B2GP-PLYP-D3(BJ)": 1.59, "CCSD(T)": 1.57}], "agreement": {"margin": 0.05, "all methods": {"on_each_member's_sign": {"agree": 3, "disagree": 0}, "on_each_pair's_order": {"agree": 2, "disagree": 0, "too_close_to_tell": 1}}, "PBE0-D3(BJ) against ωB97M-V": {"on_each_member's_sign": {"agree": 3, "disagree": 0}, "on_each_pair's_order": {"agree": 2, "disagree": 0, "too_close_to_tell": 1}, "mean_difference": -0.03, "mean_absolute_difference_as_percent_of_the_mean_size": 3.3, "mean_absolute_difference_in_changes_between_members_as_percent_of_their_mean_size": 37.5}, "r²SCAN-D4 against ωB97M-V": {"on_each_member's_sign": {"agree": 3, "disagree": 0}, "on_each_pair's_order": {"agree": 2, "disagree": 0, "too_close_to_tell": 1}, "mean_difference": -0.207, "mean_absolute_difference_as_percent_of_the_mean_size": 10.8, "mean_absolute_difference_in_changes_between_members_as_percent_of_their_mean_size": 66.7}, "B2GP-PLYP-D3(BJ) against ωB97M-V": {"on_each_member's_sign": {"agree": 3, "disagree": 0}, "on_each_pair's_order": {"agree": 2, "disagree": 0, "too_close_to_tell": 1}, "mean_difference": 0.00333, "mean_absolute_difference_as_percent_of_the_mean_size": 1.2, "mean_absolute_difference_in_changes_between_members_as_percent_of_their_mean_size": 12.5}, "CCSD(T) against ωB97M-V": {"on_each_member's_sign": {"agree": 3, "disagree": 0}, "on_each_pair's_order": {"agree": 2, "disagree": 0, "too_close_to_tell": 1}, "mean_difference": -0.0533, "mean_absolute_difference_as_percent_of_the_mean_size": 2.8, "mean_absolute_difference_in_changes_between_members_as_percent_of_their_mean_size": 8.3}}}]}